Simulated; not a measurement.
{"series": "Pairs of H in oxygen vacancies in amorphous In–Ga oxides", "what_changes": "Ga's share of the cations, and the rate of cooling where the members' names differ in it", "about": "These values are gathered from the members' own records, and the series may have further members that aren't given here. A pair of members is compared in the methods that have both. The methods disagree on it if two put it in opposite orders, each by more than any stated margin, and it's otherwise too close to tell if one is within that margin. Signs are counted likewise. A percentage is null where the mean size is within the margin. Agreement between methods doesn't show that they're right.", "quantities": [{"quantity": "the share of sites that aren't at charge +2 with the Fermi level at the conduction edge, before any hop, in %", "methods_and_checks": ["Plane-wave PAW DFT, in periodic amorphous cells of about 72 metal atoms that a learned potential quenched and r²SCAN relaxed. r²SCAN found the structures, and the hybrids are single points there. DD-PBE0 has 1/ε∞ of exact exchange, and HISS is a double range-separated hybrid. \"HSE06, relaxed\" is no single point, but has each structure converged again in HSE06. At each charge DFT relaxed starting structures about the site, and for a full shell that stayed there a learned potential proposed more. The lowest form at the site was taken, which needn't be the lowest in the cell. Where hops were searched, it then settled, step by step, into any lower minimum that it reaches with its electrons kept, either over less than 0.2 eV or, if that minimum is no hop away, by a way no higher than its lowest hop. Values are for the settled form unless they say otherwise. At charge 0 only forms with both H on metals were searched, and others may lie lower. At +2, which was searched less widely, the pair is H₂, or one H on metal with a hydroxyl near it. A formation energy has the Fermi level at the conduction edge, counts O from ½O₂ and H from ½H₂ at rest, and has Kumagai and Oba's correction for a charge's images. A level (q/q′) is the Fermi level at which those charges tie. Levels are counted from the same method's conduction edge in the perfect cell, with its atoms at rest, so a negative one is in the gap and a positive one in the band. A site that traps nothing in r²SCAN counts as a donor in the hybrids too, in which no search was made. From each method's conduction edge, 29 levels lay on average 0.57 eV higher in r²SCAN than in the RPA with G₀W₀'s edge, and 0.40 higher in HSE06 (19 and 14% of G₀W₀'s gap). DD-PBE0's and HISS's differed from the RPA's by 2 and 5% of it (root mean squares), though their gaps are 17% wider. In a larger sample r²SCAN's offset from the RPA was about 60% greater in Ga₂O₃ than in In-rich films, and HSE06's 35% (from seven and eight levels), so both probably understate a fall in levels with Ga. Shallow forms may ionise in a larger cell, and are commonest in films with little Ga. We found no measured thermodynamic level or formation energy of this defect in an amorphous film, so those and their trends with composition are unchecked. HSE06's gap of amorphous InGaZnO₄ is 21% under measured ones, and DD-PBE0's and HISS's are 8 to 9% over."], "members": [{"member": "In:Ga:Zn = 1:0:0, cooled at 30 K/ps", "note": "Of 7 sites.", "r²SCAN": 0.0, "HSE06": 0.0, "DD-PBE0": 0.0, "HISS": 0.0}, {"member": "In:Ga:Zn = 3:1:0, cooled at 10 K/ps", "note": "Of 8 sites.", "r²SCAN": 0.0, "HSE06": 0.0, "DD-PBE0": 0.0, "HISS": 0.0}, {"member": "In:Ga:Zn = 2:1:0, cooled at 10 K/ps", "note": "Of 8 sites.", "r²SCAN": 0.0, "HSE06": 0.0, "DD-PBE0": 0.0, "HISS": 0.0}, {"member": "In:Ga:Zn = 1:1:0, cooled at 10 K/ps", "note": "Of 8 sites.", "r²SCAN": 0.0, "HSE06": 0.0, "DD-PBE0": 62.0, "HISS": 62.0}, {"member": "In:Ga:Zn = 1:2:0, cooled at 10 K/ps", "note": "Of 8 sites.", "r²SCAN": 0.0, "HSE06": 12.0, "DD-PBE0": 62.0, "HISS": 62.0}, {"member": "In:Ga:Zn = 1:5:0, cooled at 10 K/ps", "note": "Of 8 sites.", "r²SCAN": 12.0, "HSE06": 25.0, "DD-PBE0": 100.0, "HISS": 100.0}, {"member": "In:Ga:Zn = 0:1:0, cooled at 10 K/ps", "note": "Of 8 sites.", "r²SCAN": 50.0, "HSE06": 100.0, "DD-PBE0": 100.0, "HISS": 100.0}], "agreement": {"margin": 26.0, "all methods": {"on_each_member's_sign": {"agree": 1, "disagree": 0, "too_close_to_tell": 6}, "on_each_pair's_order": {"agree": 5, "disagree": 0, "too_close_to_tell": 16}}, "HSE06 against r²SCAN": {"on_each_member's_sign": {"agree": 1, "disagree": 0, "too_close_to_tell": 6}, "on_each_pair's_order": {"agree": 6, "disagree": 0, "too_close_to_tell": 15}, "mean_difference": 10.7, "mean_absolute_difference_as_percent_of_the_mean_size": null, "mean_absolute_difference_in_changes_between_members_as_percent_of_their_mean_size": null}, "DD-PBE0 against r²SCAN": {"on_each_member's_sign": {"agree": 1, "disagree": 0, "too_close_to_tell": 6}, "on_each_pair's_order": {"agree": 5, "disagree": 0, "too_close_to_tell": 16}, "mean_difference": 37.4, "mean_absolute_difference_as_percent_of_the_mean_size": null, "mean_absolute_difference_in_changes_between_members_as_percent_of_their_mean_size": null}, "HISS against r²SCAN": {"on_each_member's_sign": {"agree": 1, "disagree": 0, "too_close_to_tell": 6}, "on_each_pair's_order": {"agree": 5, "disagree": 0, "too_close_to_tell": 16}, "mean_difference": 37.4, "mean_absolute_difference_as_percent_of_the_mean_size": null, "mean_absolute_difference_in_changes_between_members_as_percent_of_their_mean_size": null}}}, {"quantity": "the mean over sites of the level (+2/0) from the conduction edge, in eV", "methods_and_checks": ["Plane-wave PAW DFT, in periodic amorphous cells of about 72 metal atoms that a learned potential quenched and r²SCAN relaxed. r²SCAN found the structures, and the hybrids are single points there. DD-PBE0 has 1/ε∞ of exact exchange, and HISS is a double range-separated hybrid. \"HSE06, relaxed\" is no single point, but has each structure converged again in HSE06. At each charge DFT relaxed starting structures about the site, and for a full shell that stayed there a learned potential proposed more. The lowest form at the site was taken, which needn't be the lowest in the cell. Where hops were searched, it then settled, step by step, into any lower minimum that it reaches with its electrons kept, either over less than 0.2 eV or, if that minimum is no hop away, by a way no higher than its lowest hop. Values are for the settled form unless they say otherwise. At charge 0 only forms with both H on metals were searched, and others may lie lower. At +2, which was searched less widely, the pair is H₂, or one H on metal with a hydroxyl near it. A formation energy has the Fermi level at the conduction edge, counts O from ½O₂ and H from ½H₂ at rest, and has Kumagai and Oba's correction for a charge's images. A level (q/q′) is the Fermi level at which those charges tie. Levels are counted from the same method's conduction edge in the perfect cell, with its atoms at rest, so a negative one is in the gap and a positive one in the band. A site that has no such form, as one that traps nothing, has no value. Two sites of a cell that give the same values, as where they lead to one form, count once. The methods share their sites, so they can agree on a difference that is only the sites' scatter, and the margin is only about one standard error of a difference. From each method's conduction edge, 29 levels lay on average 0.57 eV higher in r²SCAN than in the RPA with G₀W₀'s edge, and 0.40 higher in HSE06 (19 and 14% of G₀W₀'s gap). DD-PBE0's and HISS's differed from the RPA's by 2 and 5% of it (root mean squares), though their gaps are 17% wider. In a larger sample r²SCAN's offset from the RPA was about 60% greater in Ga₂O₃ than in In-rich films, and HSE06's 35% (from seven and eight levels), so both probably understate a fall in levels with Ga. Shallow forms may ionise in a larger cell, and are commonest in films with little Ga. We found no measured thermodynamic level or formation energy of this defect in an amorphous film, so those and their trends with composition are unchecked. HSE06's gap of amorphous InGaZnO₄ is 21% under measured ones, and DD-PBE0's and HISS's are 8 to 9% over."], "members": [{"member": "In:Ga:Zn = 1:0:0, cooled at 30 K/ps", "note": "Over 6 of 7 sites, with a standard error of about 0.10.", "r²SCAN": 1.31, "HSE06": 1.19, "DD-PBE0": 0.92, "HISS": 0.82, "HSE06, relaxed": 1.16}, {"member": "In:Ga:Zn = 3:1:0, cooled at 10 K/ps", "note": "Over 8 of 8 sites, with a standard error of about 0.06.", "r²SCAN": 1.1, "HSE06": 0.98, "DD-PBE0": 0.66, "HISS": 0.61, "HSE06, relaxed": 0.95}, {"member": "In:Ga:Zn = 2:1:0, cooled at 10 K/ps", "note": "Over 7 of 8 sites, with a standard error of about 0.06.", "r²SCAN": 1.05, "HSE06": 0.92, "DD-PBE0": 0.58, "HISS": 0.51, "HSE06, relaxed": 0.87}, {"member": "In:Ga:Zn = 1:1:0, cooled at 10 K/ps", "note": "Over 7 of 8 sites, with a standard error of about 0.08.", "r²SCAN": 0.63, "HSE06": 0.46, "DD-PBE0": 0.05, "HISS": 0.07, "HSE06, relaxed": 0.42}, {"member": "In:Ga:Zn = 1:2:0, cooled at 10 K/ps", "note": "Over 7 of 8 sites, with a standard error of about 0.10.", "r²SCAN": 0.57, "HSE06": 0.39, "DD-PBE0": -0.06, "HISS": -0.02, "HSE06, relaxed": 0.35}, {"member": "In:Ga:Zn = 1:5:0, cooled at 10 K/ps", "note": "Over 8 of 8 sites, with a standard error of about 0.07.", "r²SCAN": 0.27, "HSE06": 0.07, "DD-PBE0": -0.43, "HISS": -0.31, "HSE06, relaxed": 0.04}, {"member": "In:Ga:Zn = 0:1:0, cooled at 10 K/ps", "note": "Over 8 of 8 sites, with a standard error of about 0.03.", "r²SCAN": 0.03, "HSE06": -0.21, "DD-PBE0": -0.75, "HISS": -0.63, "HSE06, relaxed": -0.23}], "agreement": {"margin": 0.15, "all methods": {"on_each_member's_sign": {"agree": 3, "disagree": 1, "too_close_to_tell": 3}, "on_each_pair's_order": {"agree": 19, "disagree": 0, "too_close_to_tell": 2}}, "HSE06 against r²SCAN": {"on_each_member's_sign": {"agree": 5, "disagree": 0, "too_close_to_tell": 2}, "on_each_pair's_order": {"agree": 19, "disagree": 0, "too_close_to_tell": 2}, "mean_difference": -0.166, "mean_absolute_difference_as_percent_of_the_mean_size": 23.4, "mean_absolute_difference_in_changes_between_members_as_percent_of_their_mean_size": 9.5}, "DD-PBE0 against r²SCAN": {"on_each_member's_sign": {"agree": 3, "disagree": 1, "too_close_to_tell": 3}, "on_each_pair's_order": {"agree": 19, "disagree": 0, "too_close_to_tell": 2}, "mean_difference": -0.57, "mean_absolute_difference_as_percent_of_the_mean_size": 80.4, "mean_absolute_difference_in_changes_between_members_as_percent_of_their_mean_size": 30.9}, "HISS against r²SCAN": {"on_each_member's_sign": {"agree": 3, "disagree": 1, "too_close_to_tell": 3}, "on_each_pair's_order": {"agree": 19, "disagree": 0, "too_close_to_tell": 2}, "mean_difference": -0.559, "mean_absolute_difference_as_percent_of_the_mean_size": 78.8, "mean_absolute_difference_in_changes_between_members_as_percent_of_their_mean_size": 12.5}, "HSE06, relaxed against r²SCAN": {"on_each_member's_sign": {"agree": 5, "disagree": 0, "too_close_to_tell": 2}, "on_each_pair's_order": {"agree": 19, "disagree": 0, "too_close_to_tell": 2}, "mean_difference": -0.2, "mean_absolute_difference_as_percent_of_the_mean_size": 28.2, "mean_absolute_difference_in_changes_between_members_as_percent_of_their_mean_size": 8.9}}}, {"quantity": "the mean over sites of the level (+2/0) from the conduction edge once each charge has made the most downhill of its lowest few hops, if any, in eV", "methods_and_checks": ["Plane-wave PAW DFT, in periodic amorphous cells of about 72 metal atoms that a learned potential quenched and r²SCAN relaxed. r²SCAN found the structures, and the hybrids are single points there. DD-PBE0 has 1/ε∞ of exact exchange, and HISS is a double range-separated hybrid. \"HSE06, relaxed\" is no single point, but has each structure converged again in HSE06. At each charge DFT relaxed starting structures about the site, and for a full shell that stayed there a learned potential proposed more. The lowest form at the site was taken, which needn't be the lowest in the cell. Where hops were searched, it then settled, step by step, into any lower minimum that it reaches with its electrons kept, either over less than 0.2 eV or, if that minimum is no hop away, by a way no higher than its lowest hop. Values are for the settled form unless they say otherwise. At charge 0 only forms with both H on metals were searched, and others may lie lower. At +2, which was searched less widely, the pair is H₂, or one H on metal with a hydroxyl near it. A formation energy has the Fermi level at the conduction edge, counts O from ½O₂ and H from ½H₂ at rest, and has Kumagai and Oba's correction for a charge's images. A level (q/q′) is the Fermi level at which those charges tie. Levels are counted from the same method's conduction edge in the perfect cell, with its atoms at rest, so a negative one is in the gap and a positive one in the band. A site that has no such form, as one that traps nothing, has no value. Two sites of a cell that give the same values, as where they lead to one form, count once. The methods share their sites, so they can agree on a difference that is only the sites' scatter, and the margin is only about one standard error of a difference. From each method's conduction edge, 29 levels lay on average 0.57 eV higher in r²SCAN than in the RPA with G₀W₀'s edge, and 0.40 higher in HSE06 (19 and 14% of G₀W₀'s gap). DD-PBE0's and HISS's differed from the RPA's by 2 and 5% of it (root mean squares), though their gaps are 17% wider. In a larger sample r²SCAN's offset from the RPA was about 60% greater in Ga₂O₃ than in In-rich films, and HSE06's 35% (from seven and eight levels), so both probably understate a fall in levels with Ga. Shallow forms may ionise in a larger cell, and are commonest in films with little Ga. We found no measured thermodynamic level or formation energy of this defect in an amorphous film, so those and their trends with composition are unchecked. HSE06's gap of amorphous InGaZnO₄ is 21% under measured ones, and DD-PBE0's and HISS's are 8 to 9% over."], "members": [{"member": "In:Ga:Zn = 1:0:0, cooled at 30 K/ps", "note": "Over 7 of 7 sites, with a standard error of about 0.08.", "r²SCAN": 1.19, "HSE06": 1.09, "DD-PBE0": 0.81, "HISS": 0.74}, {"member": "In:Ga:Zn = 3:1:0, cooled at 10 K/ps", "note": "Over 7 of 8 sites, with a standard error of about 0.06.", "r²SCAN": 1.0, "HSE06": 0.86, "DD-PBE0": 0.54, "HISS": 0.52, "HSE06, relaxed": 0.83}, {"member": "In:Ga:Zn = 2:1:0, cooled at 10 K/ps", "note": "Over 7 of 8 sites, with a standard error of about 0.07.", "r²SCAN": 1.02, "HSE06": 0.89, "DD-PBE0": 0.55, "HISS": 0.48, "HSE06, relaxed": 0.84}, {"member": "In:Ga:Zn = 1:1:0, cooled at 10 K/ps", "note": "Over 7 of 8 sites, with a standard error of about 0.09.", "r²SCAN": 0.58, "HSE06": 0.42, "DD-PBE0": 0.02, "HISS": 0.04, "HSE06, relaxed": 0.38}, {"member": "In:Ga:Zn = 1:2:0, cooled at 10 K/ps", "note": "Over 7 of 8 sites, with a standard error of about 0.09.", "r²SCAN": 0.51, "HSE06": 0.33, "DD-PBE0": -0.11, "HISS": -0.06, "HSE06, relaxed": 0.3}, {"member": "In:Ga:Zn = 1:5:0, cooled at 10 K/ps", "note": "Over 8 of 8 sites, with a standard error of about 0.08.", "r²SCAN": 0.25, "HSE06": 0.05, "DD-PBE0": -0.44, "HISS": -0.33, "HSE06, relaxed": 0.03}, {"member": "In:Ga:Zn = 0:1:0, cooled at 10 K/ps", "note": "Over 8 of 8 sites, with a standard error of about 0.04.", "r²SCAN": -0.07, "HSE06": -0.31, "DD-PBE0": -0.84, "HISS": -0.71, "HSE06, relaxed": -0.33}], "agreement": {"margin": 0.13, "all methods": {"on_each_member's_sign": {"agree": 3, "disagree": 1, "too_close_to_tell": 3}, "on_each_pair's_order": {"agree": 19, "disagree": 0, "too_close_to_tell": 2}}, "HSE06 against r²SCAN": {"on_each_member's_sign": {"agree": 5, "disagree": 0, "too_close_to_tell": 2}, "on_each_pair's_order": {"agree": 19, "disagree": 0, "too_close_to_tell": 2}, "mean_difference": -0.164, "mean_absolute_difference_as_percent_of_the_mean_size": 24.9, "mean_absolute_difference_in_changes_between_members_as_percent_of_their_mean_size": 10.3}, "DD-PBE0 against r²SCAN": {"on_each_member's_sign": {"agree": 3, "disagree": 1, "too_close_to_tell": 3}, "on_each_pair's_order": {"agree": 19, "disagree": 0, "too_close_to_tell": 2}, "mean_difference": -0.564, "mean_absolute_difference_as_percent_of_the_mean_size": 85.5, "mean_absolute_difference_in_changes_between_members_as_percent_of_their_mean_size": 30.6}, "HISS against r²SCAN": {"on_each_member's_sign": {"agree": 3, "disagree": 1, "too_close_to_tell": 3}, "on_each_pair's_order": {"agree": 19, "disagree": 0, "too_close_to_tell": 2}, "mean_difference": -0.543, "mean_absolute_difference_as_percent_of_the_mean_size": 82.3, "mean_absolute_difference_in_changes_between_members_as_percent_of_their_mean_size": 13.8}, "HSE06, relaxed against r²SCAN": {"on_each_member's_sign": {"agree": 4, "disagree": 0, "too_close_to_tell": 2}, "on_each_pair's_order": {"agree": 13, "disagree": 0, "too_close_to_tell": 2}, "mean_difference": -0.207, "mean_absolute_difference_as_percent_of_the_mean_size": 36.2, "mean_absolute_difference_in_changes_between_members_as_percent_of_their_mean_size": 7.5}}}, {"quantity": "the mean over sites of the formation energy at charge +2, in eV", "methods_and_checks": ["Plane-wave PAW DFT, in periodic amorphous cells of about 72 metal atoms that a learned potential quenched and r²SCAN relaxed. r²SCAN found the structures, and the hybrids are single points there. DD-PBE0 has 1/ε∞ of exact exchange, and HISS is a double range-separated hybrid. \"HSE06, relaxed\" is no single point, but has each structure converged again in HSE06. At each charge DFT relaxed starting structures about the site, and for a full shell that stayed there a learned potential proposed more. The lowest form at the site was taken, which needn't be the lowest in the cell. Where hops were searched, it then settled, step by step, into any lower minimum that it reaches with its electrons kept, either over less than 0.2 eV or, if that minimum is no hop away, by a way no higher than its lowest hop. Values are for the settled form unless they say otherwise. At charge 0 only forms with both H on metals were searched, and others may lie lower. At +2, which was searched less widely, the pair is H₂, or one H on metal with a hydroxyl near it. A formation energy has the Fermi level at the conduction edge, counts O from ½O₂ and H from ½H₂ at rest, and has Kumagai and Oba's correction for a charge's images. A level (q/q′) is the Fermi level at which those charges tie. Levels are counted from the same method's conduction edge in the perfect cell, with its atoms at rest, so a negative one is in the gap and a positive one in the band. A site that has no such form, as one that traps nothing, has no value. Two sites of a cell that give the same values, as where they lead to one form, count once. The methods share their sites, so they can agree on a difference that is only the sites' scatter, and the margin is only about one standard error of a difference. From each method's conduction edge, 29 levels lay on average 0.57 eV higher in r²SCAN than in the RPA with G₀W₀'s edge, and 0.40 higher in HSE06 (19 and 14% of G₀W₀'s gap). DD-PBE0's and HISS's differed from the RPA's by 2 and 5% of it (root mean squares), though their gaps are 17% wider. In a larger sample r²SCAN's offset from the RPA was about 60% greater in Ga₂O₃ than in In-rich films, and HSE06's 35% (from seven and eight levels), so both probably understate a fall in levels with Ga. Shallow forms may ionise in a larger cell, and are commonest in films with little Ga. We found no measured thermodynamic level or formation energy of this defect in an amorphous film, so those and their trends with composition are unchecked. HSE06's gap of amorphous InGaZnO₄ is 21% under measured ones, and DD-PBE0's and HISS's are 8 to 9% over."], "members": [{"member": "In:Ga:Zn = 1:0:0, cooled at 30 K/ps", "note": "Over 7 of 7 sites, with a standard error of about 0.13."}, {"member": "In:Ga:Zn = 3:1:0, cooled at 10 K/ps", "note": "Over 8 of 8 sites, with a standard error of about 0.18.", "r²SCAN": 2.09, "HSE06": 2.16, "DD-PBE0": 2.81, "HISS": 3.11, "HSE06, relaxed": 2.22}, {"member": "In:Ga:Zn = 2:1:0, cooled at 10 K/ps", "note": "Over 8 of 8 sites, with a standard error of about 0.14.", "r²SCAN": 2.18, "HSE06": 2.27, "DD-PBE0": 2.95, "HISS": 3.24, "HSE06, relaxed": 2.37}, {"member": "In:Ga:Zn = 1:1:0, cooled at 10 K/ps", "note": "Over 7 of 8 sites, with a standard error of about 0.13.", "r²SCAN": 2.84, "HSE06": 3.05, "DD-PBE0": 3.87, "HISS": 4.03, "HSE06, relaxed": 3.12}, {"member": "In:Ga:Zn = 1:2:0, cooled at 10 K/ps", "note": "Over 7 of 8 sites, with a standard error of about 0.13.", "r²SCAN": 2.87, "HSE06": 3.11, "DD-PBE0": 4.0, "HISS": 4.07, "HSE06, relaxed": 3.17}, {"member": "In:Ga:Zn = 1:5:0, cooled at 10 K/ps", "note": "Over 8 of 8 sites, with a standard error of about 0.17.", "r²SCAN": 3.67, "HSE06": 3.95, "DD-PBE0": 4.98, "HISS": 4.96, "HSE06, relaxed": 4.01}, {"member": "In:Ga:Zn = 0:1:0, cooled at 10 K/ps", "note": "Over 8 of 8 sites, with a standard error of about 0.09.", "r²SCAN": 4.49, "HSE06": 4.87, "DD-PBE0": 6.02, "HISS": 5.98, "HSE06, relaxed": 4.93}]}, {"quantity": "the mean over sites of the formation energy at charge 0, in eV", "methods_and_checks": ["Plane-wave PAW DFT, in periodic amorphous cells of about 72 metal atoms that a learned potential quenched and r²SCAN relaxed. r²SCAN found the structures, and the hybrids are single points there. DD-PBE0 has 1/ε∞ of exact exchange, and HISS is a double range-separated hybrid. \"HSE06, relaxed\" is no single point, but has each structure converged again in HSE06. At each charge DFT relaxed starting structures about the site, and for a full shell that stayed there a learned potential proposed more. The lowest form at the site was taken, which needn't be the lowest in the cell. Where hops were searched, it then settled, step by step, into any lower minimum that it reaches with its electrons kept, either over less than 0.2 eV or, if that minimum is no hop away, by a way no higher than its lowest hop. Values are for the settled form unless they say otherwise. At charge 0 only forms with both H on metals were searched, and others may lie lower. At +2, which was searched less widely, the pair is H₂, or one H on metal with a hydroxyl near it. A formation energy has the Fermi level at the conduction edge, counts O from ½O₂ and H from ½H₂ at rest, and has Kumagai and Oba's correction for a charge's images. A level (q/q′) is the Fermi level at which those charges tie. Levels are counted from the same method's conduction edge in the perfect cell, with its atoms at rest, so a negative one is in the gap and a positive one in the band. A site that has no such form, as one that traps nothing, has no value. Two sites of a cell that give the same values, as where they lead to one form, count once. The methods share their sites, so they can agree on a difference that is only the sites' scatter, and the margin is only about one standard error of a difference. From each method's conduction edge, 29 levels lay on average 0.57 eV higher in r²SCAN than in the RPA with G₀W₀'s edge, and 0.40 higher in HSE06 (19 and 14% of G₀W₀'s gap). DD-PBE0's and HISS's differed from the RPA's by 2 and 5% of it (root mean squares), though their gaps are 17% wider. In a larger sample r²SCAN's offset from the RPA was about 60% greater in Ga₂O₃ than in In-rich films, and HSE06's 35% (from seven and eight levels), so both probably understate a fall in levels with Ga. Shallow forms may ionise in a larger cell, and are commonest in films with little Ga. We found no measured thermodynamic level or formation energy of this defect in an amorphous film, so those and their trends with composition are unchecked. HSE06's gap of amorphous InGaZnO₄ is 21% under measured ones, and DD-PBE0's and HISS's are 8 to 9% over."], "members": [{"member": "In:Ga:Zn = 1:0:0, cooled at 30 K/ps", "note": "Over 6 of 7 sites, with a standard error of about 0.23.", "r²SCAN": 4.1, "HSE06": 3.87, "DD-PBE0": 3.87, "HISS": 4.04, "HSE06, relaxed": 3.87}, {"member": "In:Ga:Zn = 3:1:0, cooled at 10 K/ps", "note": "Over 8 of 8 sites, with a standard error of about 0.10.", "r²SCAN": 4.28, "HSE06": 4.13, "DD-PBE0": 4.13, "HISS": 4.32, "HSE06, relaxed": 4.12}, {"member": "In:Ga:Zn = 2:1:0, cooled at 10 K/ps", "note": "Over 7 of 8 sites, with a standard error of about 0.06.", "r²SCAN": 4.23, "HSE06": 4.05, "DD-PBE0": 4.05, "HISS": 4.21, "HSE06, relaxed": 4.06}, {"member": "In:Ga:Zn = 1:1:0, cooled at 10 K/ps", "note": "Over 8 of 8 sites, with a standard error of about 0.09.", "r²SCAN": 4.1, "HSE06": 3.99, "DD-PBE0": 4.0, "HISS": 4.23, "HSE06, relaxed": 3.99}, {"member": "In:Ga:Zn = 1:2:0, cooled at 10 K/ps", "note": "Over 8 of 8 sites, with a standard error of about 0.14.", "r²SCAN": 4.05, "HSE06": 3.89, "DD-PBE0": 3.88, "HISS": 4.01, "HSE06, relaxed": 3.89}, {"member": "In:Ga:Zn = 1:5:0, cooled at 10 K/ps", "note": "Over 8 of 8 sites, with a standard error of about 0.08.", "r²SCAN": 4.2, "HSE06": 4.1, "DD-PBE0": 4.12, "HISS": 4.34, "HSE06, relaxed": 4.1}, {"member": "In:Ga:Zn = 0:1:0, cooled at 10 K/ps", "note": "Over 8 of 8 sites, with a standard error of about 0.10.", "r²SCAN": 4.54, "HSE06": 4.46, "DD-PBE0": 4.51, "HISS": 4.72, "HSE06, relaxed": 4.46}], "agreement": {"margin": 0.32, "all methods": {"on_each_member's_sign": {"agree": 7, "disagree": 0}, "on_each_pair's_order": {"agree": 4, "disagree": 0, "too_close_to_tell": 17}}, "HSE06 against r²SCAN": {"on_each_member's_sign": {"agree": 7, "disagree": 0}, "on_each_pair's_order": {"agree": 4, "disagree": 0, "too_close_to_tell": 17}, "mean_difference": -0.144, "mean_absolute_difference_as_percent_of_the_mean_size": 3.4, "mean_absolute_difference_in_changes_between_members_as_percent_of_their_mean_size": null}, "DD-PBE0 against r²SCAN": {"on_each_member's_sign": {"agree": 7, "disagree": 0}, "on_each_pair's_order": {"agree": 4, "disagree": 0, "too_close_to_tell": 17}, "mean_difference": -0.134, "mean_absolute_difference_as_percent_of_the_mean_size": 3.2, "mean_absolute_difference_in_changes_between_members_as_percent_of_their_mean_size": null}, "HISS against r²SCAN": {"on_each_member's_sign": {"agree": 7, "disagree": 0}, "on_each_pair's_order": {"agree": 4, "disagree": 0, "too_close_to_tell": 17}, "mean_difference": 0.0529, "mean_absolute_difference_as_percent_of_the_mean_size": 2.1, "mean_absolute_difference_in_changes_between_members_as_percent_of_their_mean_size": null}, "HSE06, relaxed against r²SCAN": {"on_each_member's_sign": {"agree": 7, "disagree": 0}, "on_each_pair's_order": {"agree": 4, "disagree": 0, "too_close_to_tell": 17}, "mean_difference": -0.144, "mean_absolute_difference_as_percent_of_the_mean_size": 3.4, "mean_absolute_difference_in_changes_between_members_as_percent_of_their_mean_size": null}}}, {"quantity": "the mean over sites of the energy of filling the same site's vacancy from H₂, from charge 0 to 0, for each H and with electrons at the conduction edge, in eV", "methods_and_checks": ["Plane-wave PAW DFT, in periodic amorphous cells of about 72 metal atoms that a learned potential quenched and r²SCAN relaxed. r²SCAN found the structures, and the hybrids are single points there. DD-PBE0 has 1/ε∞ of exact exchange, and HISS is a double range-separated hybrid. \"HSE06, relaxed\" is no single point, but has each structure converged again in HSE06. At each charge DFT relaxed starting structures about the site, and for a full shell that stayed there a learned potential proposed more. The lowest form at the site was taken, which needn't be the lowest in the cell. Where hops were searched, it then settled, step by step, into any lower minimum that it reaches with its electrons kept, either over less than 0.2 eV or, if that minimum is no hop away, by a way no higher than its lowest hop. Values are for the settled form unless they say otherwise. At charge 0 only forms with both H on metals were searched, and others may lie lower. At +2, which was searched less widely, the pair is H₂, or one H on metal with a hydroxyl near it. A formation energy has the Fermi level at the conduction edge, counts O from ½O₂ and H from ½H₂ at rest, and has Kumagai and Oba's correction for a charge's images. A level (q/q′) is the Fermi level at which those charges tie. Levels are counted from the same method's conduction edge in the perfect cell, with its atoms at rest, so a negative one is in the gap and a positive one in the band. A site that has no such form, as one that traps nothing, has no value. Two sites of a cell that give the same values, as where they lead to one form, count once. The methods share their sites, so they can agree on a difference that is only the sites' scatter, and the margin is only about one standard error of a difference. From each method's conduction edge, 29 levels lay on average 0.57 eV higher in r²SCAN than in the RPA with G₀W₀'s edge, and 0.40 higher in HSE06 (19 and 14% of G₀W₀'s gap). DD-PBE0's and HISS's differed from the RPA's by 2 and 5% of it (root mean squares), though their gaps are 17% wider. In a larger sample r²SCAN's offset from the RPA was about 60% greater in Ga₂O₃ than in In-rich films, and HSE06's 35% (from seven and eight levels), so both probably understate a fall in levels with Ga. Shallow forms may ionise in a larger cell, and are commonest in films with little Ga. We found no measured thermodynamic level or formation energy of this defect in an amorphous film, so those and their trends with composition are unchecked. HSE06's gap of amorphous InGaZnO₄ is 21% under measured ones, and DD-PBE0's and HISS's are 8 to 9% over."], "members": [{"member": "In:Ga:Zn = 1:0:0, cooled at 30 K/ps", "note": "Over 4 of 7 sites, with a standard error of about 0.09.", "r²SCAN": 0.45, "HSE06": 0.49, "DD-PBE0": 0.48, "HISS": 0.39}, {"member": "In:Ga:Zn = 3:1:0, cooled at 10 K/ps", "note": "Over 6 of 8 sites, with a standard error of about 0.04.", "r²SCAN": 0.18, "HSE06": 0.18, "DD-PBE0": 0.17, "HISS": 0.01}, {"member": "In:Ga:Zn = 2:1:0, cooled at 10 K/ps", "note": "Over 4 of 8 sites, with a standard error of about 0.11.", "r²SCAN": 0.14, "HSE06": 0.16, "DD-PBE0": 0.13, "HISS": -0.02, "HSE06, relaxed": 0.16}, {"member": "In:Ga:Zn = 1:1:0, cooled at 10 K/ps", "note": "Over 6 of 8 sites, with a standard error of about 0.08.", "r²SCAN": 0.07, "HSE06": 0.07, "DD-PBE0": 0.04, "HISS": -0.1, "HSE06, relaxed": 0.07}, {"member": "In:Ga:Zn = 1:2:0, cooled at 10 K/ps", "note": "Over 8 of 8 sites, with a standard error of about 0.05.", "r²SCAN": 0.12, "HSE06": 0.14, "DD-PBE0": 0.1, "HISS": 0.0, "HSE06, relaxed": 0.14}, {"member": "In:Ga:Zn = 1:5:0, cooled at 10 K/ps", "note": "Over 7 of 8 sites, with a standard error of about 0.04.", "r²SCAN": 0.03, "HSE06": 0.06, "DD-PBE0": 0.03, "HISS": -0.02, "HSE06, relaxed": 0.06}, {"member": "In:Ga:Zn = 0:1:0, cooled at 10 K/ps", "note": "Over 7 of 8 sites, with a standard error of about 0.03.", "r²SCAN": 0.22, "HSE06": 0.27, "DD-PBE0": 0.24, "HISS": 0.2, "HSE06, relaxed": 0.27}], "agreement": {"margin": 0.15, "all methods": {"on_each_member's_sign": {"agree": 2, "disagree": 0, "too_close_to_tell": 5}, "on_each_pair's_order": {"agree": 7, "disagree": 0, "too_close_to_tell": 14}}, "HSE06 against r²SCAN": {"on_each_member's_sign": {"agree": 3, "disagree": 0, "too_close_to_tell": 4}, "on_each_pair's_order": {"agree": 7, "disagree": 0, "too_close_to_tell": 14}, "mean_difference": 0.0229, "mean_absolute_difference_as_percent_of_the_mean_size": 13.2, "mean_absolute_difference_in_changes_between_members_as_percent_of_their_mean_size": 14.8}, "DD-PBE0 against r²SCAN": {"on_each_member's_sign": {"agree": 3, "disagree": 0, "too_close_to_tell": 4}, "on_each_pair's_order": {"agree": 7, "disagree": 0, "too_close_to_tell": 14}, "mean_difference": -0.00286, "mean_absolute_difference_as_percent_of_the_mean_size": 9.9, "mean_absolute_difference_in_changes_between_members_as_percent_of_their_mean_size": 16.7}, "HISS against r²SCAN": {"on_each_member's_sign": {"agree": 2, "disagree": 0, "too_close_to_tell": 5}, "on_each_pair's_order": {"agree": 7, "disagree": 0, "too_close_to_tell": 14}, "mean_difference": -0.107, "mean_absolute_difference_as_percent_of_the_mean_size": 62.0, "mean_absolute_difference_in_changes_between_members_as_percent_of_their_mean_size": 48.8}, "HSE06, relaxed against r²SCAN": {"on_each_member's_sign": {"agree": 1, "disagree": 0, "too_close_to_tell": 4}, "on_each_pair's_order": {"agree": 1, "disagree": 0, "too_close_to_tell": 9}, "mean_difference": 0.024, "mean_absolute_difference_as_percent_of_the_mean_size": null, "mean_absolute_difference_in_changes_between_members_as_percent_of_their_mean_size": null}}}, {"quantity": "the mean over sites of the energy of filling the same site's vacancy from H₂, from charge +2 to 0, for each H and with electrons at the conduction edge, in eV", "methods_and_checks": ["Plane-wave PAW DFT, in periodic amorphous cells of about 72 metal atoms that a learned potential quenched and r²SCAN relaxed. r²SCAN found the structures, and the hybrids are single points there. DD-PBE0 has 1/ε∞ of exact exchange, and HISS is a double range-separated hybrid. \"HSE06, relaxed\" is no single point, but has each structure converged again in HSE06. At each charge DFT relaxed starting structures about the site, and for a full shell that stayed there a learned potential proposed more. The lowest form at the site was taken, which needn't be the lowest in the cell. Where hops were searched, it then settled, step by step, into any lower minimum that it reaches with its electrons kept, either over less than 0.2 eV or, if that minimum is no hop away, by a way no higher than its lowest hop. Values are for the settled form unless they say otherwise. At charge 0 only forms with both H on metals were searched, and others may lie lower. At +2, which was searched less widely, the pair is H₂, or one H on metal with a hydroxyl near it. A formation energy has the Fermi level at the conduction edge, counts O from ½O₂ and H from ½H₂ at rest, and has Kumagai and Oba's correction for a charge's images. A level (q/q′) is the Fermi level at which those charges tie. Levels are counted from the same method's conduction edge in the perfect cell, with its atoms at rest, so a negative one is in the gap and a positive one in the band. A site that has no such form, as one that traps nothing, has no value. Two sites of a cell that give the same values, as where they lead to one form, count once. The methods share their sites, so they can agree on a difference that is only the sites' scatter, and the margin is only about one standard error of a difference. From each method's conduction edge, 29 levels lay on average 0.57 eV higher in r²SCAN than in the RPA with G₀W₀'s edge, and 0.40 higher in HSE06 (19 and 14% of G₀W₀'s gap). DD-PBE0's and HISS's differed from the RPA's by 2 and 5% of it (root mean squares), though their gaps are 17% wider. In a larger sample r²SCAN's offset from the RPA was about 60% greater in Ga₂O₃ than in In-rich films, and HSE06's 35% (from seven and eight levels), so both probably understate a fall in levels with Ga. Shallow forms may ionise in a larger cell, and are commonest in films with little Ga. We found no measured thermodynamic level or formation energy of this defect in an amorphous film, so those and their trends with composition are unchecked. HSE06's gap of amorphous InGaZnO₄ is 21% under measured ones, and DD-PBE0's and HISS's are 8 to 9% over."], "members": [{"member": "In:Ga:Zn = 1:0:0, cooled at 30 K/ps", "note": "Over 4 of 7 sites, with a standard error of about 0.12.", "r²SCAN": 1.12, "HSE06": 1.01, "DD-PBE0": 0.73, "HISS": 0.58, "HSE06, relaxed": 0.97}, {"member": "In:Ga:Zn = 3:1:0, cooled at 10 K/ps", "note": "Over 6 of 8 sites, with a standard error of about 0.16.", "r²SCAN": 0.78, "HSE06": 0.69, "DD-PBE0": 0.35, "HISS": 0.25, "HSE06, relaxed": 0.66}, {"member": "In:Ga:Zn = 2:1:0, cooled at 10 K/ps", "note": "Over 4 of 8 sites, with a standard error of about 0.10.", "r²SCAN": 0.7, "HSE06": 0.56, "DD-PBE0": 0.21, "HISS": 0.07}, {"member": "In:Ga:Zn = 1:1:0, cooled at 10 K/ps", "note": "Over 7 of 8 sites, with a standard error of about 0.15.", "r²SCAN": 0.2, "HSE06": 0.03, "DD-PBE0": -0.39, "HISS": -0.42, "HSE06, relaxed": 0.0}, {"member": "In:Ga:Zn = 1:2:0, cooled at 10 K/ps", "note": "Over 8 of 8 sites, with a standard error of about 0.19.", "r²SCAN": 0.27, "HSE06": 0.1, "DD-PBE0": -0.36, "HISS": -0.35, "HSE06, relaxed": 0.07}, {"member": "In:Ga:Zn = 1:5:0, cooled at 10 K/ps", "note": "Over 6 of 8 sites, with a standard error of about 0.18.", "r²SCAN": -0.05, "HSE06": -0.26, "DD-PBE0": -0.78, "HISS": -0.71, "HSE06, relaxed": -0.29}, {"member": "In:Ga:Zn = 0:1:0, cooled at 10 K/ps", "note": "Over 7 of 8 sites, with a standard error of about 0.15.", "r²SCAN": -0.5, "HSE06": -0.7, "DD-PBE0": -1.25, "HISS": -1.12, "HSE06, relaxed": -0.73}], "agreement": {"margin": 0.27, "all methods": {"on_each_member's_sign": {"agree": 2, "disagree": 0, "too_close_to_tell": 5}, "on_each_pair's_order": {"agree": 18, "disagree": 0, "too_close_to_tell": 3}}, "HSE06 against r²SCAN": {"on_each_member's_sign": {"agree": 4, "disagree": 0, "too_close_to_tell": 3}, "on_each_pair's_order": {"agree": 18, "disagree": 0, "too_close_to_tell": 3}, "mean_difference": -0.156, "mean_absolute_difference_as_percent_of_the_mean_size": 30.1, "mean_absolute_difference_in_changes_between_members_as_percent_of_their_mean_size": 8.1}, "DD-PBE0 against r²SCAN": {"on_each_member's_sign": {"agree": 3, "disagree": 0, "too_close_to_tell": 4}, "on_each_pair's_order": {"agree": 18, "disagree": 0, "too_close_to_tell": 3}, "mean_difference": -0.573, "mean_absolute_difference_as_percent_of_the_mean_size": 110.8, "mean_absolute_difference_in_changes_between_members_as_percent_of_their_mean_size": 25.9}, "HISS against r²SCAN": {"on_each_member's_sign": {"agree": 2, "disagree": 0, "too_close_to_tell": 5}, "on_each_pair's_order": {"agree": 18, "disagree": 0, "too_close_to_tell": 3}, "mean_difference": -0.603, "mean_absolute_difference_as_percent_of_the_mean_size": 116.6, "mean_absolute_difference_in_changes_between_members_as_percent_of_their_mean_size": 8.1}, "HSE06, relaxed against r²SCAN": {"on_each_member's_sign": {"agree": 3, "disagree": 0, "too_close_to_tell": 3}, "on_each_pair's_order": {"agree": 13, "disagree": 0, "too_close_to_tell": 2}, "mean_difference": -0.19, "mean_absolute_difference_as_percent_of_the_mean_size": 39.0, "mean_absolute_difference_in_changes_between_members_as_percent_of_their_mean_size": 7.9}}}, {"quantity": "the mean over sites of the barrier of the lowest hop found at charge 0 (from two H on metals to one H on metal and a hydroxyl), in eV", "methods_and_checks": ["Plane-wave PAW DFT, in periodic amorphous cells of about 72 metal atoms that a learned potential quenched and r²SCAN relaxed. r²SCAN found the structures, and the hybrids are single points there. DD-PBE0 has 1/ε∞ of exact exchange, and HISS is a double range-separated hybrid. \"HSE06, relaxed\" is no single point, but has each structure converged again in HSE06. At each charge DFT relaxed starting structures about the site, and for a full shell that stayed there a learned potential proposed more. The lowest form at the site was taken, which needn't be the lowest in the cell. Where hops were searched, it then settled, step by step, into any lower minimum that it reaches with its electrons kept, either over less than 0.2 eV or, if that minimum is no hop away, by a way no higher than its lowest hop. Values are for the settled form unless they say otherwise. At charge 0 only forms with both H on metals were searched, and others may lie lower. At +2, which was searched less widely, the pair is H₂, or one H on metal with a hydroxyl near it. A hop moves an O or H by over 1.5 Å to another site, or changes what an H is bonded to. It keeps any trapped electrons at every minimum and saddle on its way, and in r²SCAN has a barrier back of at least 0.15 eV. Its barrier is r²SCAN's highest saddle over the start, with no zero-point energy or correction for images. Where it has several, those within 0.1 eV of that one were tested too, and some lower ones, as where its prefactor is large. Its rate adds the waiting time over any of them that lengthens the wait by a quarter or more in some method. An untested one may still be the slowest. A rate is along that one way, and counts no time in any minimum but the start. A hop's end may fall further. A single hop may be undone, so these aren't the activation energies of diffusion. A hop is a site's lowest of its sort in r²SCAN, even where the defect would sooner ionise. A site has no value where none of that sort was converged, and may have none where its search suggests a lower one, so those that have one needn't be typical. Nor has it one in a method in which the hop is shallow, with a filled level at its start or a counted saddle over the conduction edge or within 0.3 eV of it. Two sites of a cell that give the same values, as where they lead to one form, count once. The methods share their sites, so they can agree on a difference that is only the sites' scatter, and the margin is only about one standard error of a difference. Against the RPA at the same structures, 36 barriers of defects with H were on average 12% lower in r²SCAN, and 7 to 8% in HSE06 and DD-PBE0, while HISS's scattered by 12%. For 24 of bare vacancies, the root mean square difference was 5% in HSE06 and DD-PBE0, 10% in r²SCAN and 14% in HISS. Converged again in cells eight times as large, in r²SCAN at the lower cutoff, 61 barriers moved by 0.10 eV (root mean square; 12% of their mean), and most where the defect rearranges the film widely. Nine more had saddles whose filled level lay over r²SCAN's conduction edge or within 0.3 eV of it, and at least four of those ionised. Even with their electrons kept at the defect, the nine fell by 25% on average (17% in HSE06 at those structures), and two by over 75%. We found no measured barrier or rate that is known to be this defect's, so these values are unchecked. Models of films' anneals and transistors' drift that were built on like calculations have missed their tests against measurements."], "members": [{"member": "In:Ga:Zn = 1:0:0, cooled at 30 K/ps", "note": "Over 4 of 7 sites, with a standard error of about 0.11. In r²SCAN the defect would probably ionise first at 2 of them.", "r²SCAN": 1.2, "HSE06": 1.21, "DD-PBE0": 1.21, "HISS": 1.41}, {"member": "In:Ga:Zn = 3:1:0, cooled at 10 K/ps", "note": "Over 6 of 8 sites, with a standard error of about 0.13. In r²SCAN the defect would probably ionise first at 1 of them, and the hop is shallow at 4 of them, where a larger cell would probably lower its barrier.", "HSE06": 1.17, "DD-PBE0": 1.18, "HISS": 1.4, "HSE06, relaxed": 1.18}, {"member": "In:Ga:Zn = 2:1:0, cooled at 10 K/ps", "note": "Over 4 of 8 sites, with a standard error of about 0.17. In r²SCAN the defect would probably ionise first at 2 of them.", "r²SCAN": 1.32, "HSE06": 1.31, "DD-PBE0": 1.34, "HISS": 1.47}, {"member": "In:Ga:Zn = 1:1:0, cooled at 10 K/ps", "note": "Over 5 of 8 sites, with a standard error of about 0.04.", "r²SCAN": 1.29, "HSE06": 1.3, "DD-PBE0": 1.33, "HSE06, relaxed": 1.3}, {"member": "In:Ga:Zn = 1:2:0, cooled at 10 K/ps", "note": "Over 4 of 8 sites, with a standard error of about 0.12. In r²SCAN the hop is shallow at 2 of them, where a larger cell would probably lower its barrier.", "HSE06": 1.01, "DD-PBE0": 1.06, "HISS": 1.25, "HSE06, relaxed": 1.01}, {"member": "In:Ga:Zn = 1:5:0, cooled at 10 K/ps", "note": "Over 8 of 8 sites, with a standard error of about 0.11.", "r²SCAN": 1.16, "HSE06": 1.2, "DD-PBE0": 1.25, "HISS": 1.36, "HSE06, relaxed": 1.2}, {"member": "In:Ga:Zn = 0:1:0, cooled at 10 K/ps", "note": "Over 7 of 8 sites, with a standard error of about 0.12.", "r²SCAN": 1.3, "HSE06": 1.32, "DD-PBE0": 1.37, "HSE06, relaxed": 1.32}]}, {"quantity": "the mean over sites of log10 of the rate per second of the lowest hop found at charge 0 (from two H on metals to one H on metal and a hydroxyl), at 400 °C", "methods_and_checks": ["Plane-wave PAW DFT, in periodic amorphous cells of about 72 metal atoms that a learned potential quenched and r²SCAN relaxed. r²SCAN found the structures, and the hybrids are single points there. DD-PBE0 has 1/ε∞ of exact exchange, and HISS is a double range-separated hybrid. \"HSE06, relaxed\" is no single point, but has each structure converged again in HSE06. At each charge DFT relaxed starting structures about the site, and for a full shell that stayed there a learned potential proposed more. The lowest form at the site was taken, which needn't be the lowest in the cell. Where hops were searched, it then settled, step by step, into any lower minimum that it reaches with its electrons kept, either over less than 0.2 eV or, if that minimum is no hop away, by a way no higher than its lowest hop. Values are for the settled form unless they say otherwise. At charge 0 only forms with both H on metals were searched, and others may lie lower. At +2, which was searched less widely, the pair is H₂, or one H on metal with a hydroxyl near it. A hop moves an O or H by over 1.5 Å to another site, or changes what an H is bonded to. It keeps any trapped electrons at every minimum and saddle on its way, and in r²SCAN has a barrier back of at least 0.15 eV. Its barrier is r²SCAN's highest saddle over the start, with no zero-point energy or correction for images. Where it has several, those within 0.1 eV of that one were tested too, and some lower ones, as where its prefactor is large. Its rate adds the waiting time over any of them that lengthens the wait by a quarter or more in some method. An untested one may still be the slowest. A rate is along that one way, and counts no time in any minimum but the start. A hop's end may fall further. A single hop may be undone, so these aren't the activation energies of diffusion. A hop is a site's lowest of its sort in r²SCAN, even where the defect would sooner ionise. A site has no value where none of that sort was converged, and may have none where its search suggests a lower one, so those that have one needn't be typical. Nor has it one in a method in which the hop is shallow, with a filled level at its start or a counted saddle over the conduction edge or within 0.3 eV of it. Rates are from harmonic transition-state theory with quantum modes and no thermal expansion, times Skodje and Truhlar's tunnelling factor for a parabolic barrier. A prefactor is one saddle's rate divided by exp(−barrier/kT), so it includes the zero-point energy, which the barrier leaves out. Every method's rate has r²SCAN's prefactor, in which any other mode within 15 cm⁻¹ of zero counts as 15. Two sites of a cell that give the same values, as where they lead to one form, count once. The methods share their sites, so they can agree on a difference that is only the sites' scatter, and the margin is only about one standard error of a difference. Against the RPA at the same structures, 36 barriers of defects with H were on average 12% lower in r²SCAN, and 7 to 8% in HSE06 and DD-PBE0, while HISS's scattered by 12%. For 24 of bare vacancies, the root mean square difference was 5% in HSE06 and DD-PBE0, 10% in r²SCAN and 14% in HISS. Converged again in cells eight times as large, in r²SCAN at the lower cutoff, 61 barriers moved by 0.10 eV (root mean square; 12% of their mean), and most where the defect rearranges the film widely. Nine more had saddles whose filled level lay over r²SCAN's conduction edge or within 0.3 eV of it, and at least four of those ionised. Even with their electrons kept at the defect, the nine fell by 25% on average (17% in HSE06 at those structures), and two by over 75%. We found no measured barrier or rate that is known to be this defect's, so these values are unchecked. Models of films' anneals and transistors' drift that were built on like calculations have missed their tests against measurements."], "members": [{"member": "In:Ga:Zn = 1:0:0, cooled at 30 K/ps", "note": "Over 4 of 7 sites, with a standard error of about 0.76. In r²SCAN the defect would probably ionise first at 2 of them.", "r²SCAN": 4.9, "HSE06": 4.8, "DD-PBE0": 4.8, "HISS": 3.3}, {"member": "In:Ga:Zn = 3:1:0, cooled at 10 K/ps", "note": "Over 6 of 8 sites, with a standard error of about 0.91. In r²SCAN the defect would probably ionise first at 1 of them, and the hop is shallow at 4 of them, where a larger cell would probably lower its barrier.", "HSE06": 5.3, "DD-PBE0": 5.2, "HISS": 3.6, "HSE06, relaxed": 5.2}, {"member": "In:Ga:Zn = 2:1:0, cooled at 10 K/ps", "note": "Over 4 of 8 sites, with a standard error of about 1.00. In r²SCAN the defect would probably ionise first at 2 of them.", "r²SCAN": 4.0, "HSE06": 4.0, "DD-PBE0": 3.8, "HISS": 2.8}, {"member": "In:Ga:Zn = 1:1:0, cooled at 10 K/ps", "note": "Over 5 of 8 sites, with a standard error of about 0.29.", "r²SCAN": 4.1, "HSE06": 4.1, "DD-PBE0": 3.9, "HISS": 3.0, "HSE06, relaxed": 4.1}, {"member": "In:Ga:Zn = 1:2:0, cooled at 10 K/ps", "note": "Over 4 of 8 sites, with a standard error of about 1.07. In r²SCAN the hop is shallow at 2 of them, where a larger cell would probably lower its barrier.", "HSE06": 6.3, "DD-PBE0": 5.9, "HISS": 4.5, "HSE06, relaxed": 6.3}, {"member": "In:Ga:Zn = 1:5:0, cooled at 10 K/ps", "note": "Over 7 of 8 sites, with a standard error of about 1.00.", "r²SCAN": 5.6, "HSE06": 5.3, "DD-PBE0": 4.9, "HISS": 4.1, "HSE06, relaxed": 5.3}, {"member": "In:Ga:Zn = 0:1:0, cooled at 10 K/ps", "note": "Over 7 of 8 sites, with a standard error of about 0.85.", "r²SCAN": 4.1, "HSE06": 3.9, "DD-PBE0": 3.6, "HISS": 2.9, "HSE06, relaxed": 3.9}], "agreement": {"all methods": {"on_each_member's_sign": {"agree": 7, "disagree": 0}, "on_each_pair's_order": {"agree": 2, "disagree": 0, "too_close_to_tell": 19}}, "DD-PBE0 against HSE06": {"on_each_member's_sign": {"agree": 7, "disagree": 0}, "on_each_pair's_order": {"agree": 3, "disagree": 0, "too_close_to_tell": 18}, "mean_difference": -0.229, "mean_absolute_difference_as_percent_of_the_mean_size": 4.7, "mean_absolute_difference_in_changes_between_members_as_percent_of_their_mean_size": null}, "HISS against HSE06": {"on_each_member's_sign": {"agree": 7, "disagree": 0}, "on_each_pair's_order": {"agree": 2, "disagree": 0, "too_close_to_tell": 19}, "mean_difference": -1.36, "mean_absolute_difference_as_percent_of_the_mean_size": 28.2, "mean_absolute_difference_in_changes_between_members_as_percent_of_their_mean_size": null}, "r²SCAN against HSE06": {"on_each_member's_sign": {"agree": 5, "disagree": 0}, "on_each_pair's_order": {"agree": 0, "disagree": 0, "too_close_to_tell": 10}, "mean_difference": 0.12, "mean_absolute_difference_as_percent_of_the_mean_size": 2.7, "mean_absolute_difference_in_changes_between_members_as_percent_of_their_mean_size": null}, "HSE06, relaxed against HSE06": {"on_each_member's_sign": {"agree": 5, "disagree": 0}, "on_each_pair's_order": {"agree": 2, "disagree": 0, "too_close_to_tell": 8}, "mean_difference": -0.02, "mean_absolute_difference_as_percent_of_the_mean_size": 0.4, "mean_absolute_difference_in_changes_between_members_as_percent_of_their_mean_size": null}}}, {"quantity": "the mean over sites of the barrier of the lowest hop found at charge 0 (H moves among the metals), in eV", "methods_and_checks": ["Plane-wave PAW DFT, in periodic amorphous cells of about 72 metal atoms that a learned potential quenched and r²SCAN relaxed. r²SCAN found the structures, and the hybrids are single points there. DD-PBE0 has 1/ε∞ of exact exchange, and HISS is a double range-separated hybrid. \"HSE06, relaxed\" is no single point, but has each structure converged again in HSE06. At each charge DFT relaxed starting structures about the site, and for a full shell that stayed there a learned potential proposed more. The lowest form at the site was taken, which needn't be the lowest in the cell. Where hops were searched, it then settled, step by step, into any lower minimum that it reaches with its electrons kept, either over less than 0.2 eV or, if that minimum is no hop away, by a way no higher than its lowest hop. Values are for the settled form unless they say otherwise. At charge 0 only forms with both H on metals were searched, and others may lie lower. At +2, which was searched less widely, the pair is H₂, or one H on metal with a hydroxyl near it. A hop moves an O or H by over 1.5 Å to another site, or changes what an H is bonded to. It keeps any trapped electrons at every minimum and saddle on its way, and in r²SCAN has a barrier back of at least 0.15 eV. Its barrier is r²SCAN's highest saddle over the start, with no zero-point energy or correction for images. Where it has several, those within 0.1 eV of that one were tested too, and some lower ones, as where its prefactor is large. Its rate adds the waiting time over any of them that lengthens the wait by a quarter or more in some method. An untested one may still be the slowest. A rate is along that one way, and counts no time in any minimum but the start. A hop's end may fall further. A single hop may be undone, so these aren't the activation energies of diffusion. A hop is a site's lowest of its sort in r²SCAN, even where the defect would sooner ionise. A site has no value where none of that sort was converged, and may have none where its search suggests a lower one, so those that have one needn't be typical. Nor has it one in a method in which the hop is shallow, with a filled level at its start or a counted saddle over the conduction edge or within 0.3 eV of it. Two sites of a cell that give the same values, as where they lead to one form, count once. The methods share their sites, so they can agree on a difference that is only the sites' scatter, and the margin is only about one standard error of a difference. Against the RPA at the same structures, 36 barriers of defects with H were on average 12% lower in r²SCAN, and 7 to 8% in HSE06 and DD-PBE0, while HISS's scattered by 12%. For 24 of bare vacancies, the root mean square difference was 5% in HSE06 and DD-PBE0, 10% in r²SCAN and 14% in HISS. Converged again in cells eight times as large, in r²SCAN at the lower cutoff, 61 barriers moved by 0.10 eV (root mean square; 12% of their mean), and most where the defect rearranges the film widely. Nine more had saddles whose filled level lay over r²SCAN's conduction edge or within 0.3 eV of it, and at least four of those ionised. Even with their electrons kept at the defect, the nine fell by 25% on average (17% in HSE06 at those structures), and two by over 75%. We found no measured barrier or rate that is known to be this defect's, so these values are unchecked. Models of films' anneals and transistors' drift that were built on like calculations have missed their tests against measurements."], "members": [{"member": "In:Ga:Zn = 1:0:0, cooled at 30 K/ps", "note": "Over 6 of 7 sites, with a standard error of about 0.19. In r²SCAN the defect would probably ionise first at 2 of them.", "r²SCAN": 0.72, "HSE06": 0.7, "DD-PBE0": 0.7, "HISS": 0.71, "HSE06, relaxed": 0.69}, {"member": "In:Ga:Zn = 3:1:0, cooled at 10 K/ps", "note": "Over 7 of 8 sites, with a standard error of about 0.11. In r²SCAN the defect would probably ionise first at 1 of them.", "r²SCAN": 0.76, "HSE06": 0.78, "DD-PBE0": 0.79, "HISS": 0.88, "HSE06, relaxed": 0.78}, {"member": "In:Ga:Zn = 2:1:0, cooled at 10 K/ps", "note": "Over 6 of 8 sites, with a standard error of about 0.21. In r²SCAN the defect would probably ionise first at 4 of them.", "r²SCAN": 0.92, "HSE06": 0.92, "DD-PBE0": 0.93, "HISS": 0.98, "HSE06, relaxed": 0.93}, {"member": "In:Ga:Zn = 1:1:0, cooled at 10 K/ps", "note": "Over 8 of 8 sites, with a standard error of about 0.18.", "r²SCAN": 1.06, "HSE06": 1.05, "DD-PBE0": 1.05, "HISS": 1.05, "HSE06, relaxed": 1.06}, {"member": "In:Ga:Zn = 1:2:0, cooled at 10 K/ps", "note": "Over 8 of 8 sites, with a standard error of about 0.15.", "r²SCAN": 0.83, "HSE06": 0.91, "DD-PBE0": 0.95, "HISS": 1.09, "HSE06, relaxed": 0.91}, {"member": "In:Ga:Zn = 1:5:0, cooled at 10 K/ps", "note": "Over 8 of 8 sites, with a standard error of about 0.14.", "r²SCAN": 0.99, "HSE06": 0.99, "DD-PBE0": 1.01, "HISS": 1.07, "HSE06, relaxed": 0.99}, {"member": "In:Ga:Zn = 0:1:0, cooled at 10 K/ps", "note": "Over 8 of 8 sites, with a standard error of about 0.13.", "r²SCAN": 0.88, "HSE06": 0.87, "DD-PBE0": 0.88, "HISS": 0.9, "HSE06, relaxed": 0.88}], "agreement": {"margin": 0.29, "all methods": {"on_each_member's_sign": {"agree": 7, "disagree": 0}, "on_each_pair's_order": {"agree": 1, "disagree": 0, "too_close_to_tell": 20}}, "HSE06 against r²SCAN": {"on_each_member's_sign": {"agree": 7, "disagree": 0}, "on_each_pair's_order": {"agree": 1, "disagree": 0, "too_close_to_tell": 20}, "mean_difference": 0.00857, "mean_absolute_difference_as_percent_of_the_mean_size": 2.3, "mean_absolute_difference_in_changes_between_members_as_percent_of_their_mean_size": null}, "DD-PBE0 against r²SCAN": {"on_each_member's_sign": {"agree": 7, "disagree": 0}, "on_each_pair's_order": {"agree": 1, "disagree": 0, "too_close_to_tell": 20}, "mean_difference": 0.0214, "mean_absolute_difference_as_percent_of_the_mean_size": 3.4, "mean_absolute_difference_in_changes_between_members_as_percent_of_their_mean_size": null}, "HISS against r²SCAN": {"on_each_member's_sign": {"agree": 7, "disagree": 0}, "on_each_pair's_order": {"agree": 1, "disagree": 0, "too_close_to_tell": 20}, "mean_difference": 0.0743, "mean_absolute_difference_as_percent_of_the_mean_size": 9.1, "mean_absolute_difference_in_changes_between_members_as_percent_of_their_mean_size": null}, "HSE06, relaxed against r²SCAN": {"on_each_member's_sign": {"agree": 7, "disagree": 0}, "on_each_pair's_order": {"agree": 1, "disagree": 0, "too_close_to_tell": 20}, "mean_difference": 0.0114, "mean_absolute_difference_as_percent_of_the_mean_size": 2.3, "mean_absolute_difference_in_changes_between_members_as_percent_of_their_mean_size": null}}}, {"quantity": "the mean over sites of log10 of the rate per second of the lowest hop found at charge 0 (H moves among the metals), at 400 °C", "methods_and_checks": ["Plane-wave PAW DFT, in periodic amorphous cells of about 72 metal atoms that a learned potential quenched and r²SCAN relaxed. r²SCAN found the structures, and the hybrids are single points there. DD-PBE0 has 1/ε∞ of exact exchange, and HISS is a double range-separated hybrid. \"HSE06, relaxed\" is no single point, but has each structure converged again in HSE06. At each charge DFT relaxed starting structures about the site, and for a full shell that stayed there a learned potential proposed more. The lowest form at the site was taken, which needn't be the lowest in the cell. Where hops were searched, it then settled, step by step, into any lower minimum that it reaches with its electrons kept, either over less than 0.2 eV or, if that minimum is no hop away, by a way no higher than its lowest hop. Values are for the settled form unless they say otherwise. At charge 0 only forms with both H on metals were searched, and others may lie lower. At +2, which was searched less widely, the pair is H₂, or one H on metal with a hydroxyl near it. A hop moves an O or H by over 1.5 Å to another site, or changes what an H is bonded to. It keeps any trapped electrons at every minimum and saddle on its way, and in r²SCAN has a barrier back of at least 0.15 eV. Its barrier is r²SCAN's highest saddle over the start, with no zero-point energy or correction for images. Where it has several, those within 0.1 eV of that one were tested too, and some lower ones, as where its prefactor is large. Its rate adds the waiting time over any of them that lengthens the wait by a quarter or more in some method. An untested one may still be the slowest. A rate is along that one way, and counts no time in any minimum but the start. A hop's end may fall further. A single hop may be undone, so these aren't the activation energies of diffusion. A hop is a site's lowest of its sort in r²SCAN, even where the defect would sooner ionise. A site has no value where none of that sort was converged, and may have none where its search suggests a lower one, so those that have one needn't be typical. Nor has it one in a method in which the hop is shallow, with a filled level at its start or a counted saddle over the conduction edge or within 0.3 eV of it. Rates are from harmonic transition-state theory with quantum modes and no thermal expansion, times Skodje and Truhlar's tunnelling factor for a parabolic barrier. A prefactor is one saddle's rate divided by exp(−barrier/kT), so it includes the zero-point energy, which the barrier leaves out. Every method's rate has r²SCAN's prefactor, in which any other mode within 15 cm⁻¹ of zero counts as 15. Two sites of a cell that give the same values, as where they lead to one form, count once. The methods share their sites, so they can agree on a difference that is only the sites' scatter, and the margin is only about one standard error of a difference. Against the RPA at the same structures, 36 barriers of defects with H were on average 12% lower in r²SCAN, and 7 to 8% in HSE06 and DD-PBE0, while HISS's scattered by 12%. For 24 of bare vacancies, the root mean square difference was 5% in HSE06 and DD-PBE0, 10% in r²SCAN and 14% in HISS. Converged again in cells eight times as large, in r²SCAN at the lower cutoff, 61 barriers moved by 0.10 eV (root mean square; 12% of their mean), and most where the defect rearranges the film widely. Nine more had saddles whose filled level lay over r²SCAN's conduction edge or within 0.3 eV of it, and at least four of those ionised. Even with their electrons kept at the defect, the nine fell by 25% on average (17% in HSE06 at those structures), and two by over 75%. We found no measured barrier or rate that is known to be this defect's, so these values are unchecked. Models of films' anneals and transistors' drift that were built on like calculations have missed their tests against measurements."], "members": [{"member": "In:Ga:Zn = 1:0:0, cooled at 30 K/ps", "note": "Over 6 of 7 sites, with a standard error of about 1.39. In r²SCAN the defect would probably ionise first at 2 of them.", "r²SCAN": 7.4, "HSE06": 7.6, "DD-PBE0": 7.6, "HISS": 7.4, "HSE06, relaxed": 7.6}, {"member": "In:Ga:Zn = 3:1:0, cooled at 10 K/ps", "note": "Over 7 of 8 sites, with a standard error of about 0.82. In r²SCAN the defect would probably ionise first at 1 of them.", "r²SCAN": 7.7, "HSE06": 7.5, "DD-PBE0": 7.5, "HISS": 6.8, "HSE06, relaxed": 7.6}, {"member": "In:Ga:Zn = 2:1:0, cooled at 10 K/ps", "note": "Over 6 of 8 sites, with a standard error of about 1.42. In r²SCAN the defect would probably ionise first at 4 of them.", "r²SCAN": 6.4, "HSE06": 6.4, "DD-PBE0": 6.3, "HISS": 5.8, "HSE06, relaxed": 6.3}, {"member": "In:Ga:Zn = 1:1:0, cooled at 10 K/ps", "note": "Over 8 of 8 sites, with a standard error of about 1.38. At 1 of the 8 sites the hop is too fast for the theory in some method, and the mean takes its formula's rate all the same, up to kT/h.", "r²SCAN": 5.1, "HSE06": 5.1, "DD-PBE0": 5.1, "HISS": 5.0, "HSE06, relaxed": 5.1}, {"member": "In:Ga:Zn = 1:2:0, cooled at 10 K/ps", "note": "Over 8 of 8 sites, with a standard error of about 1.23.", "r²SCAN": 7.2, "HSE06": 6.6, "DD-PBE0": 6.3, "HISS": 5.3, "HSE06, relaxed": 6.7}, {"member": "In:Ga:Zn = 1:5:0, cooled at 10 K/ps", "note": "Over 6 of 8 sites, with a standard error of about 1.15.", "r²SCAN": 5.9, "HSE06": 5.7, "DD-PBE0": 5.5, "HISS": 4.9, "HSE06, relaxed": 5.7}, {"member": "In:Ga:Zn = 0:1:0, cooled at 10 K/ps", "note": "Over 8 of 8 sites, with a standard error of about 1.16.", "r²SCAN": 6.4, "HSE06": 6.4, "DD-PBE0": 6.4, "HISS": 6.3, "HSE06, relaxed": 6.4}], "agreement": {"margin": 2.01, "all methods": {"on_each_member's_sign": {"agree": 7, "disagree": 0}, "on_each_pair's_order": {"agree": 1, "disagree": 0, "too_close_to_tell": 20}}, "HSE06 against r²SCAN": {"on_each_member's_sign": {"agree": 7, "disagree": 0}, "on_each_pair's_order": {"agree": 2, "disagree": 0, "too_close_to_tell": 19}, "mean_difference": -0.114, "mean_absolute_difference_as_percent_of_the_mean_size": 2.6, "mean_absolute_difference_in_changes_between_members_as_percent_of_their_mean_size": null}, "DD-PBE0 against r²SCAN": {"on_each_member's_sign": {"agree": 7, "disagree": 0}, "on_each_pair's_order": {"agree": 2, "disagree": 0, "too_close_to_tell": 19}, "mean_difference": -0.2, "mean_absolute_difference_as_percent_of_the_mean_size": 3.9, "mean_absolute_difference_in_changes_between_members_as_percent_of_their_mean_size": null}, "HISS against r²SCAN": {"on_each_member's_sign": {"agree": 7, "disagree": 0}, "on_each_pair's_order": {"agree": 1, "disagree": 0, "too_close_to_tell": 20}, "mean_difference": -0.657, "mean_absolute_difference_as_percent_of_the_mean_size": 10.0, "mean_absolute_difference_in_changes_between_members_as_percent_of_their_mean_size": null}, "HSE06, relaxed against r²SCAN": {"on_each_member's_sign": {"agree": 7, "disagree": 0}, "on_each_pair's_order": {"agree": 2, "disagree": 0, "too_close_to_tell": 19}, "mean_difference": -0.1, "mean_absolute_difference_in_changes_between_members_as_percent_of_their_mean_size": null}}}, {"quantity": "the mean over sites of the barrier of the lowest hop found at charge 0 (from two H on metals to H₂), in eV", "methods_and_checks": ["Plane-wave PAW DFT, in periodic amorphous cells of about 72 metal atoms that a learned potential quenched and r²SCAN relaxed. r²SCAN found the structures, and the hybrids are single points there. DD-PBE0 has 1/ε∞ of exact exchange, and HISS is a double range-separated hybrid. \"HSE06, relaxed\" is no single point, but has each structure converged again in HSE06. At each charge DFT relaxed starting structures about the site, and for a full shell that stayed there a learned potential proposed more. The lowest form at the site was taken, which needn't be the lowest in the cell. Where hops were searched, it then settled, step by step, into any lower minimum that it reaches with its electrons kept, either over less than 0.2 eV or, if that minimum is no hop away, by a way no higher than its lowest hop. Values are for the settled form unless they say otherwise. At charge 0 only forms with both H on metals were searched, and others may lie lower. At +2, which was searched less widely, the pair is H₂, or one H on metal with a hydroxyl near it. A hop moves an O or H by over 1.5 Å to another site, or changes what an H is bonded to. It keeps any trapped electrons at every minimum and saddle on its way, and in r²SCAN has a barrier back of at least 0.15 eV. Its barrier is r²SCAN's highest saddle over the start, with no zero-point energy or correction for images. Where it has several, those within 0.1 eV of that one were tested too, and some lower ones, as where its prefactor is large. Its rate adds the waiting time over any of them that lengthens the wait by a quarter or more in some method. An untested one may still be the slowest. A rate is along that one way, and counts no time in any minimum but the start. A hop's end may fall further. A single hop may be undone, so these aren't the activation energies of diffusion. A hop is a site's lowest of its sort in r²SCAN, even where the defect would sooner ionise. A site has no value where none of that sort was converged, and may have none where its search suggests a lower one, so those that have one needn't be typical. Nor has it one in a method in which the hop is shallow, with a filled level at its start or a counted saddle over the conduction edge or within 0.3 eV of it. Two sites of a cell that give the same values, as where they lead to one form, count once. The methods share their sites, so they can agree on a difference that is only the sites' scatter, and the margin is only about one standard error of a difference. Against the RPA at the same structures, 36 barriers of defects with H were on average 12% lower in r²SCAN, and 7 to 8% in HSE06 and DD-PBE0, while HISS's scattered by 12%. For 24 of bare vacancies, the root mean square difference was 5% in HSE06 and DD-PBE0, 10% in r²SCAN and 14% in HISS. Converged again in cells eight times as large, in r²SCAN at the lower cutoff, 61 barriers moved by 0.10 eV (root mean square; 12% of their mean), and most where the defect rearranges the film widely. Nine more had saddles whose filled level lay over r²SCAN's conduction edge or within 0.3 eV of it, and at least four of those ionised. Even with their electrons kept at the defect, the nine fell by 25% on average (17% in HSE06 at those structures), and two by over 75%. We found no measured barrier or rate that is known to be this defect's, so these values are unchecked. Models of films' anneals and transistors' drift that were built on like calculations have missed their tests against measurements."], "members": [{"member": "In:Ga:Zn = 3:1:0, cooled at 10 K/ps", "note": "Over 4 of 8 sites, with a standard error of about 0.06. In r²SCAN the hop is shallow at 3 of them, where a larger cell would probably lower its barrier.", "HSE06": 1.24, "DD-PBE0": 1.27, "HISS": 1.49, "HSE06, relaxed": 1.24}, {"member": "In:Ga:Zn = 1:1:0, cooled at 10 K/ps", "note": "Over 7 of 8 sites, with a standard error of about 0.06. In r²SCAN the hop is shallow at 2 of them, where a larger cell would probably lower its barrier.", "HSE06": 1.48, "DD-PBE0": 1.54, "HISS": 1.73, "HSE06, relaxed": 1.49}, {"member": "In:Ga:Zn = 1:2:0, cooled at 10 K/ps", "note": "Over 4 of 8 sites, with a standard error of about 0.27. In r²SCAN the hop is shallow at 1 of them, where a larger cell would probably lower its barrier.", "HSE06": 1.65, "DD-PBE0": 1.71, "HISS": 1.86, "HSE06, relaxed": 1.65}, {"member": "In:Ga:Zn = 1:5:0, cooled at 10 K/ps", "note": "Over 7 of 8 sites, with a standard error of about 0.11.", "r²SCAN": 1.45, "HSE06": 1.54, "DD-PBE0": 1.62, "HISS": 1.77, "HSE06, relaxed": 1.54}, {"member": "In:Ga:Zn = 0:1:0, cooled at 10 K/ps", "note": "Over 8 of 8 sites, with a standard error of about 0.08.", "r²SCAN": 1.35, "HSE06": 1.42, "DD-PBE0": 1.49, "HISS": 1.62, "HSE06, relaxed": 1.42}], "agreement": {"margin": 0.37, "all methods": {"on_each_member's_sign": {"agree": 5, "disagree": 0}, "on_each_pair's_order": {"agree": 0, "disagree": 0, "too_close_to_tell": 10}}, "DD-PBE0 against HSE06": {"on_each_member's_sign": {"agree": 5, "disagree": 0}, "on_each_pair's_order": {"agree": 1, "disagree": 0, "too_close_to_tell": 9}, "mean_difference": 0.06, "mean_absolute_difference_as_percent_of_the_mean_size": 4.1, "mean_absolute_difference_in_changes_between_members_as_percent_of_their_mean_size": null}, "HISS against HSE06": {"on_each_member's_sign": {"agree": 5, "disagree": 0}, "on_each_pair's_order": {"agree": 0, "disagree": 0, "too_close_to_tell": 10}, "mean_difference": 0.228, "mean_absolute_difference_as_percent_of_the_mean_size": 15.6, "mean_absolute_difference_in_changes_between_members_as_percent_of_their_mean_size": null}, "HSE06, relaxed against HSE06": {"on_each_member's_sign": {"agree": 5, "disagree": 0}, "on_each_pair's_order": {"agree": 1, "disagree": 0, "too_close_to_tell": 9}, "mean_difference": 0.002, "mean_absolute_difference_as_percent_of_the_mean_size": 0.1, "mean_absolute_difference_in_changes_between_members_as_percent_of_their_mean_size": null}, "r²SCAN against HSE06": {"on_each_member's_sign": {"agree": 2, "disagree": 0}, "on_each_pair's_order": {"agree": 0, "disagree": 0, "too_close_to_tell": 1}, "mean_difference": -0.08, "mean_absolute_difference_as_percent_of_the_mean_size": 5.4, "mean_absolute_difference_in_changes_between_members_as_percent_of_their_mean_size": null}}}, {"quantity": "the mean over sites of log10 of the rate per second of the lowest hop found at charge 0 (from two H on metals to H₂), at 400 °C", "methods_and_checks": ["Plane-wave PAW DFT, in periodic amorphous cells of about 72 metal atoms that a learned potential quenched and r²SCAN relaxed. r²SCAN found the structures, and the hybrids are single points there. DD-PBE0 has 1/ε∞ of exact exchange, and HISS is a double range-separated hybrid. \"HSE06, relaxed\" is no single point, but has each structure converged again in HSE06. At each charge DFT relaxed starting structures about the site, and for a full shell that stayed there a learned potential proposed more. The lowest form at the site was taken, which needn't be the lowest in the cell. Where hops were searched, it then settled, step by step, into any lower minimum that it reaches with its electrons kept, either over less than 0.2 eV or, if that minimum is no hop away, by a way no higher than its lowest hop. Values are for the settled form unless they say otherwise. At charge 0 only forms with both H on metals were searched, and others may lie lower. At +2, which was searched less widely, the pair is H₂, or one H on metal with a hydroxyl near it. A hop moves an O or H by over 1.5 Å to another site, or changes what an H is bonded to. It keeps any trapped electrons at every minimum and saddle on its way, and in r²SCAN has a barrier back of at least 0.15 eV. Its barrier is r²SCAN's highest saddle over the start, with no zero-point energy or correction for images. Where it has several, those within 0.1 eV of that one were tested too, and some lower ones, as where its prefactor is large. Its rate adds the waiting time over any of them that lengthens the wait by a quarter or more in some method. An untested one may still be the slowest. A rate is along that one way, and counts no time in any minimum but the start. A hop's end may fall further. A single hop may be undone, so these aren't the activation energies of diffusion. A hop is a site's lowest of its sort in r²SCAN, even where the defect would sooner ionise. A site has no value where none of that sort was converged, and may have none where its search suggests a lower one, so those that have one needn't be typical. Nor has it one in a method in which the hop is shallow, with a filled level at its start or a counted saddle over the conduction edge or within 0.3 eV of it. Rates are from harmonic transition-state theory with quantum modes and no thermal expansion, times Skodje and Truhlar's tunnelling factor for a parabolic barrier. A prefactor is one saddle's rate divided by exp(−barrier/kT), so it includes the zero-point energy, which the barrier leaves out. Every method's rate has r²SCAN's prefactor, in which any other mode within 15 cm⁻¹ of zero counts as 15. Two sites of a cell that give the same values, as where they lead to one form, count once. The methods share their sites, so they can agree on a difference that is only the sites' scatter, and the margin is only about one standard error of a difference. Against the RPA at the same structures, 36 barriers of defects with H were on average 12% lower in r²SCAN, and 7 to 8% in HSE06 and DD-PBE0, while HISS's scattered by 12%. For 24 of bare vacancies, the root mean square difference was 5% in HSE06 and DD-PBE0, 10% in r²SCAN and 14% in HISS. Converged again in cells eight times as large, in r²SCAN at the lower cutoff, 61 barriers moved by 0.10 eV (root mean square; 12% of their mean), and most where the defect rearranges the film widely. Nine more had saddles whose filled level lay over r²SCAN's conduction edge or within 0.3 eV of it, and at least four of those ionised. Even with their electrons kept at the defect, the nine fell by 25% on average (17% in HSE06 at those structures), and two by over 75%. We found no measured barrier or rate that is known to be this defect's, so these values are unchecked. Models of films' anneals and transistors' drift that were built on like calculations have missed their tests against measurements."], "members": [{"member": "In:Ga:Zn = 3:1:0, cooled at 10 K/ps", "note": "Over 4 of 8 sites, with a standard error of about 0.30. In r²SCAN the hop is shallow at 3 of them, where a larger cell would probably lower its barrier.", "HSE06": 4.7, "DD-PBE0": 4.5, "HISS": 2.9, "HSE06, relaxed": 4.7}, {"member": "In:Ga:Zn = 1:1:0, cooled at 10 K/ps", "note": "Over 7 of 8 sites, with a standard error of about 0.53. In r²SCAN the hop is shallow at 2 of them, where a larger cell would probably lower its barrier.", "HSE06": 2.7, "DD-PBE0": 2.3, "HISS": 0.9, "HSE06, relaxed": 2.7}, {"member": "In:Ga:Zn = 1:2:0, cooled at 10 K/ps", "note": "Over 4 of 8 sites, with a standard error of about 1.49. In r²SCAN the hop is shallow at 1 of them, where a larger cell would probably lower its barrier.", "HSE06": 1.8, "DD-PBE0": 1.4, "HISS": 0.2, "HSE06, relaxed": 1.8}, {"member": "In:Ga:Zn = 1:5:0, cooled at 10 K/ps", "note": "Over 6 of 8 sites, with a standard error of about 0.92.", "r²SCAN": 3.4, "HSE06": 2.7, "DD-PBE0": 2.1, "HISS": 1.0, "HSE06, relaxed": 2.7}, {"member": "In:Ga:Zn = 0:1:0, cooled at 10 K/ps", "note": "Over 8 of 8 sites, with a standard error of about 0.56.", "r²SCAN": 3.4, "HSE06": 2.9, "DD-PBE0": 2.3, "HISS": 1.4, "HSE06, relaxed": 2.9}], "agreement": {"margin": 2.1, "all methods": {"on_each_member's_sign": {"agree": 1, "disagree": 0, "too_close_to_tell": 4}, "on_each_pair's_order": {"agree": 1, "disagree": 0, "too_close_to_tell": 9}}, "DD-PBE0 against HSE06": {"on_each_member's_sign": {"agree": 3, "disagree": 0, "too_close_to_tell": 2}, "on_each_pair's_order": {"agree": 1, "disagree": 0, "too_close_to_tell": 9}, "mean_difference": -0.44, "mean_absolute_difference_as_percent_of_the_mean_size": 14.9, "mean_absolute_difference_in_changes_between_members_as_percent_of_their_mean_size": null}, "HISS against HSE06": {"on_each_member's_sign": {"agree": 1, "disagree": 0, "too_close_to_tell": 4}, "on_each_pair's_order": {"agree": 1, "disagree": 0, "too_close_to_tell": 9}, "mean_difference": -1.68, "mean_absolute_difference_as_percent_of_the_mean_size": 56.8, "mean_absolute_difference_in_changes_between_members_as_percent_of_their_mean_size": null}, "HSE06, relaxed against HSE06": {"on_each_member's_sign": {"agree": 4, "disagree": 0, "too_close_to_tell": 1}, "on_each_pair's_order": {"agree": 1, "disagree": 0, "too_close_to_tell": 9}, "mean_difference": 0.0, "mean_absolute_difference_as_percent_of_the_mean_size": 0.0, "mean_absolute_difference_in_changes_between_members_as_percent_of_their_mean_size": null}, "r²SCAN against HSE06": {"on_each_member's_sign": {"agree": 2, "disagree": 0}, "on_each_pair's_order": {"agree": 0, "disagree": 0, "too_close_to_tell": 1}, "mean_difference": 0.6, "mean_absolute_difference_as_percent_of_the_mean_size": 21.4, "mean_absolute_difference_in_changes_between_members_as_percent_of_their_mean_size": null}}}]}